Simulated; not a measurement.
{"formula": "CeV2O5", "space_group": "Cmcm", "property": "band gap", "method": {"name": "HSE06, without phonons or spin–orbit coupling", "program": "dft", "known_error": "In our tests on 44 magnetic insulators of 3d metals, HSE06 missed the measured gap, mostly an edge of absorption, by 0.7 eV on average, and was usually too wide."}, "notes": ["Whether the gap is direct is judged in the zone of the magnetic cell, which is twice as large as the crystal's primitive cell and folds its bands.", "HSE06 can hold up moments and open a false gap in a compound that is really a metal, as many with one d electron or a mixed valence are.", "The remaining notes are on the crystal's structure and ground state.", "r²SCAN+U can choose the wrong magnetic order, or give one to a crystal that really has none."], "caution": "Some of these results are doubtful; see the notes after them.", "structure": {"cell": {"a": 4.077, "b": 9.523, "c": 9.49}, "sites": [["Ce", "4c", 0, 0.0411, 0.25], ["V", "8f", 0, 0.3478, 0.0509], ["O", "4c", 0, 0.3002, 0.25], ["O", "8f", 0, 0.1623, 0.5318], ["O", "8f", 0, 0.4506, 0.618]], "relaxed_in": "r²SCAN+U (U = 1 eV on Ce and 1 eV on V)", "starting_structure": "a calculated one from the Alexandria database"}, "values": {"band_gap_eV": 0.71, "gap_type": "indirect, but nearly direct", "least_direct_gap_eV": 0.72, "sizes_of_the_largest_moments_within_atomic_spheres_μB": {"V": 1.15, "Ce": 0.94, "O": 0.13}}, "ground_state": {"method": "r²SCAN+U", "program": "dft", "energy_above_hull_meV_per_atom": 68, "band_gap_eV": 0.07, "magnetic_order": "antiferromagnetic", "kind_of_order_is_decided_in_this_method": false}, "notes_on_the_results": {"notes": ["HSE06's state is the lower of two that were found with the d or f orbitals filled differently, by 12 meV per atom.", "The remaining notes are on the crystal's structure and ground state.", "The magnetic order is undecided, since the lowest states are too close to rank with confidence.", "An order of the f orbitals strains the crystal by up to 0.3% and shifts atoms by up to 0.03 Å, which is averaged out in the structure that is given."]}, "run_times": {"this_property": ["HSE06 single point with band energies, 3 runs (32 atoms, 24 k-points, spin-polarised): from 13 min to 17 min (both of those: bands at 6 k-points) on 16 vCPUs (AMD EPYC), summing to 47 min.", "PBEsol+U single point, 2 runs (32 atoms, 6 k-points, spin-polarised): 12 to 25 s each on 4 vCPUs.", "PBEsol+U search for the lowest filling of the orbitals (32 atoms, 6 k-points, spin-polarised, light settings): 6.3 min on 4 vCPUs (Intel Xeon).", "Together these used 13 vCPU-hours."]}}